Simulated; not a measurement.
{"formula": "La4N2Se3", "space_group": "C2/c", "property": "point defect", "of": {"defect": "Br on Se's site", "site": ["Se", "8f", 0.1162, 0.1308, 0.5356]}, "method": {"name": "r²SCAN+rVV10 supercell at one k-point, searched from several starting structures in PBEsol, relaxed in VASP, given its energies by single points in our DFT code, corrected for its size, and set against HSE06's band edges", "program": "VASP 6.6.1 for the supercells' structures, with our DFT code for their energies, our DFT code for the band edges and the permittivity, and pydefect 0.10.1 for the correction", "known_error": "Twenty donors' levels were 0.15 eV from measured ones on average, but the seven deeper than 0.1 eV were 0.4 off and the worst 1.4; formation energies were 0.5 eV off for Schottky and Frenkel pairs, nearly all in halides, and a like calculation of neutral oxygen vacancies was 0.8 eV off. All those tests but the oxygen vacancies' had VASP's energies for the supercells, and not our DFT code's. The cells weren't relaxed again in our DFT code, which would usually change the energies only slightly."}, "notes": ["Charges from +1 to −1 were calculated, in a supercell of 54 atoms whose images lie 10.3 Å apart. There, at one mean-value k-point, away from Γ, VASP relaxed eleven defect structures with PBEsol, and then, with r²SCAN+rVV10, the best at each charge that the defect held. A relaxation stops, often at its first step in the second functional, once it is predicted to gain under 4 meV more in the first or 8 meV in the second, and that gain is counted. One that runs out of steps may have up to 50 meV left. The size correction (after Kumagai and Oba) uses a static permittivity of 15 to 23 by axis. Of two sites it is on the one that is lowest at a charge of +1, by 0.06 eV in PBEsol. Its other charges were started only there, and on another site its levels may differ.", "Only the nearest neighbours are listed, so longer bonds may be left out.", "The remaining notes are on the crystal's structure and ground state.", "The gap in r²SCAN+rVV10 is typically 20 to 30% too narrow, by our tests."], "caution": "Some of these results are doubtful; see the notes after them.", "structure": {"cell": {"a": 13.347, "b": 10.342, "c": 6.57, "beta": 89.96}, "sites": [["La", "8f", 0.1255, 0.1816, 0.0295], ["La", "8f", 0.1647, 0.422, 0.5741], ["N", "8f", 0.2058, 0.3745, 0.9164], ["Se", "4e", 0, 0.4031, 0.25], ["Se", "8f", 0.1162, 0.1308, 0.5356]], "relaxed_in": "r²SCAN+rVV10", "starting_structure": "a calculated one from the Materials Project"}, "values": {"host_band_gap_eV": 2.39, "stable_charges": [1, 0], "further_charges_may_be_stable": true, "transition_levels": [{"charges": "+1/0", "above_valence_band_eV": 2.35, "below_conduction_band_eV": 0.04, "kind": "shallow donor"}], "formation_energy_with_fermi_level_at_valence_band_top_eV": {"+1": -2.12, "0": 0.23}, "formation_energy_with_fermi_level_in_mid_gap_eV": -0.93, "growth_for_these_energies": {"favours_the_defect": "most", "chemical_potentials_from_elements_at_0_K_eV": {"Br": -3.31, "Se": -3.91}, "in_equilibrium_with": ["solid LaSe from the Materials Project", "solid La₃N₂Br₃ from our own calculations", "solid La₃N₂Se from OQMD"]}}, "ground_state": {"method": "r²SCAN+rVV10", "program": "our DFT code", "energy_above_hull_meV_per_atom": 0, "magnetic_order": "none"}, "notes_on_the_results": {"notes": ["Aligned by the mean electrostatic potential, HSE06's valence-band top lies 0.33 eV below r²SCAN+rVV10's, and its conduction-band bottom 0.18 eV above r²SCAN+rVV10's, whose gap is 1.88 eV with the supercell's settings. Unless it is said below, a deep level stays put while those edges move, so its depth changes by that edge's shift.", "The formation energies and levels are from single points in our DFT code with r²SCAN+rVV10, at the same k-point, on the structures that VASP relaxed: the perfect cell's and the defect's at a charge of +1. The elements' energies are our DFT code's too, as the chemical potentials are. The structures, the spins, the orbitals that decide which states count and the band masses are VASP's. So are r²SCAN's own gap and band edges above.", "The level (+1/0) is shallow: no deeper state of its electron was found by a search that began in PBEsol, and a hydrogen-like model with a calculated band mass of 0.98 free-electron masses binds it by roughly 0.037 eV.", "At a charge of +1, it has 6 La at 3.16 to 3.50 Å, 3 N at 3.50 to 3.81 Å and 1 Se at 3.70 Å, where Se had 6 La at 3.06 to 3.37 Å, 3 N at 3.57 to 3.80 Å and 1 Se at 3.72 Å.", "Much of the conduction-band bottom lies on La, whose 4f levels r²SCAN+rVV10 misplaces, so the defect's levels are less sure than usual. At a charge of −1 the extra electrons spread widely from each of the search's usual starting structures that settled in PBEsol, whose conduction band lies too low. So four distorted starting structures were relaxed again at a k-point where that band lies 0.14 eV higher. None gave a settled structure with those electrons localised in the gap. A DX centre isn't ruled out.", "Br₂ and N₂ are taken as no richer than at 1000 K and 1 bar, and all else is at 0 K. With the Fermi level less than 2.12 eV above the valence-band top its energy is below zero, so it would form until it had pushed the Fermi level back.", "Another form of this crystal is 2 meV per atom lower, so this one may be unstable to a distortion that this supercell can't hold."]}, "run_times": {"this_property": ["Our DFT code, r²SCAN single point (18 atoms, 24 k-points): 17 s on 4 vCPUs (AMD EPYC).", "Our DFT code, r²SCAN single point (18 atoms, 90 k-points): 15 s on 16 vCPUs (AMD EPYC).", "Our DFT code, r²SCAN single point with band energies, 3 runs (18 atoms, 24 k-points): from 12 s (bands at 63 k-points) to 19 s (bands at 66 k-points) on 16 vCPUs, summing to 46 s.", "Our DFT code, r²SCAN single point with band energies (18 atoms, 24 k-points, bands at 15 k-points): 21 s on 4 vCPUs (AMD EPYC).", "Our DFT code, HSE06 single point with band energies (18 atoms, 36 k-points, bands at 5 k-points): 4.5 min on 32 vCPUs (AMD EPYC).", "Our DFT code, r²SCAN single point with band energies (18 atoms, 50 k-points, bands at 4 k-points): 31 s on 4 vCPUs (AMD EPYC).", "Our DFT code, r²SCAN DFPT Γ-point phonons, permittivity and Born charges with their ground state (18 atoms, 32 k-points, further k-points of its own for the field's response): 83 s on 16 vCPUs (AMD EPYC).", "pydefect, finite-size charge corrections, 10 runs: 2 to 3 s each on 4 vCPUs (AMD EPYC), summing to 25 s.", "Our DFT code, r²SCAN+rVV10 single point, 2 runs (54 atoms, 1 k-point): 70 s and 87 s (charged cell) on 4 vCPUs (Intel Xeon).", "Our DFT code, r²SCAN+rVV10 single point with band energies (18 atoms, 50 k-points, bands at 4 k-points): 67 s on 4 vCPUs (Intel Xeon).", "Its runs, timed or not, include those on the perfect crystal, and any on an element, but not those behind its hull of competing phases."]}}